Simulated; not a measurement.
{"material": "amorphous SiO₂/largely crystalline HfO₂ with an oxide layer of 75% Mg and 25% Zr", "family": "dipole layers between amorphous silica and largely crystalline hafnia", "design": {"dopant": "Zr", "codopant": "Mg", "share": 75}, "added_cations_1e14_per_cm2": {"Mg": 5.44, "Zr": 1.81}, "method": "Learned potentials made this structure. NEP89 quenched the two films, and PET-MAD relaxed them, and then, with every mass set to 25 u, melted the middle of the stack at 5000 K, held it at 3200 K for 4.5 ps, cooled it to 1400 K in 9 ps and then to 100 K, and relaxed it. r²SCAN at 500 eV (PAW, Γ point, dipole correction) then relaxed it for up to 12 steps, towards 0.12 eV/Å. Atoms tagged 0 stayed where the potentials put them, and those tagged 2 moved as one body. The undoped stacks' and crystalline oxides' values were calculated beforehand in the DFT code, with the same PAW files. A threshold shift is the vacuum step of a blank, which is the same stack with a layer of HfO₂, less this stack's.", "check_against_measurements": "This method missed its check: for six elements, differences between mean shifts were 0.32 V off, where 0.25 was allowed and predicting no change gives 0.44. That supports a large change's direction, and not its size. The other quantities are unchecked. No measured shift was compared for Zr.", "limits": "There is no silicon channel, gate metal or fixed charge, and the layer was put at the interface by hand. The potentials have no explicit long-range electrostatics. PET-MAD's energies favour large dipoles more than r²SCAN's do, so it probably exaggerates differences between layers. The slab's free faces can set its gap. The melt's height is fixed by an assumed volume for each oxide, which the added thickness mostly repeats.", "note": "This is one small glass. Its step scatters from glass to glass by 0.6 to 1.2 V, depending on the layer, so only the mean of many is a prediction. A state's shares are as the DFT code divides it among the atoms, and another division would give other shares.", "zero_of_the_shifts": "The blank only adds HfO₂ to HfO₂, which should shift nothing, yet its vacuum step lies 0.26 ± 0.05 V from that of the stack with no layer, for an unknown cause. So the zero of these shifts is unsure by about that much, and those from the blank were mostly more negative than the measured ones. This layer's mean shift is negative from the blank and positive from the stack with no layer, so the calculation doesn't show which way it moves a threshold.", "threshold_shift_of_all_cells_V": {"mean": -0.155, "standard_error": 0.074, "cells": 128, "mean_from_the_stack_with_no_layer": 0.11}, "r2SCAN": {"vacuum_step_hafnia_less_silica_eV": -1.74, "slab_gap_eV": 3.938, "highest_filled_state_shares": {"O": 0.95, "Si": 0.03, "Hf": 0.0, "Mg": 0.01, "Zr": 0.0}, "lowest_empty_state_shares": {"O": 0.35, "Si": 0.01, "Hf": 0.17, "Mg": 0.01, "Zr": 0.46}, "threshold_shift_V": -0.101, "largest_force_left_eV_per_angstrom": 0.112, "dopants": {"Mg": {"effective_coordination_number": 4.01, "oxygen_bond_angstrom": 2.015, "share_of_its_oxygens_on_Si": 0.82, "share_of_its_oxygens_on_Hf": 0.41}, "Zr": {"effective_coordination_number": 4.64, "oxygen_bond_angstrom": 2.051, "share_of_its_oxygens_on_Si": 0.3, "share_of_its_oxygens_on_Hf": 0.7}}, "Si_O_Si_bridges": 40, "oxygens_on_one_Si": 16, "O_O_bonds": 0}, "structure_from_the_learned_potentials": {"cell_angstrom": [10.5, 10.5, 29.0], "elements": "O Si O Si O O Si Si O Si O Si O O O O Si O O O O Si Si O O O Si O O O O O Si O O O O Si O O O O Si O O Si Si Si O O O Si O O Si O O O O O O Si Si O O O O O Si Si Si Si O Hf O O Hf O O O Hf Hf O O O Hf O Hf O Hf O O Hf O O O O Hf O O O O O Hf Hf O O Hf Hf O O Hf Hf O Hf O O Hf O O O O O O O O Hf O Hf O Hf O O O O O O Hf O O O Hf Hf Hf O O Mg O O Mg Mg O O O Mg Mg Mg O Zr O Zr O", "tags": "001110000111110001010111100110010101011101101011111100110110000000000011112222222112121111212222121111112121222222222121111222211122121211112111111111111111111111", "positions_angstrom": [[10.264, 2.8, 5.72], [2.263, 7.018, 7.265], [9.306, 2.968, 17.772], [7.271, 8.343, 14.296], [5.333, 3.267, 10.543], [3.798, 2.827, 8.51], [10.419, 5.594, 7.76], [8.931, 3.667, 6.229], [3.517, 6.931, 6.262], [6.07, 4.508, 11.226], [4.281, 0.875, 10.316], [3.978, 2.459, 10.098], [7.562, 7.609, 12.841], [5.786, 8.403, 14.742], [2.628, 7.058, 8.845], [5.298, 7.05, 8.085], [6.586, 6.3, 8.678], [7.667, 9.916, 13.827], [7.691, 7.498, 8.743], [9.101, 6.71, 10.952], [1.378, 5.684, 7.081], [8.332, 0.872, 13.987], [2.515, 5.527, 14.884], [9.048, 2.448, 10.172], [0.59, 0.334, 11.345], [4.754, 1.205, 6.568], [3.985, 2.627, 6.905], [6.422, 9.863, 11.058], [9.933, 0.72, 14.274], [5.816, 10.239, 8.539], [1.142, 0.468, 6.35], [1.498, 1.014, 15.798], [9.658, 3.0, 8.79], [1.138, 6.138, 15.42], [2.437, 2.69, 6.357], [5.093, 5.089, 12.418], [10.167, 6.987, 8.537], [9.135, 7.169, 12.525], [1.555, 8.463, 10.805], [4.161, 8.776, 10.24], [7.506, 3.908, 5.443], [2.528, 4.678, 13.411], [5.215, 10.058, 10.086], [3.308, 9.922, 7.66], [10.106, 3.173, 12.409], [5.055, 7.336, 6.498], [0.569, 9.641, 10.257], [9.086, 7.56, 9.576], [6.332, 5.711, 10.16], [7.513, 3.989, 11.792], [9.474, 9.102, 10.048], [3.613, 5.689, 12.672], [1.452, 8.335, 6.756], [1.031, 9.946, 8.757], [2.938, 7.739, 10.288], [2.696, 2.9, 10.904], [5.306, 8.948, 6.274], [3.188, 6.557, 11.388], [9.866, 8.616, 12.667], [5.923, 6.235, 5.633], [10.247, 4.506, 8.942], [1.723, 9.815, 7.335], [6.281, 4.722, 6.204], [6.855, 5.044, 7.693], [4.933, 3.802, 6.276], [8.547, 2.899, 7.612], [9.44, 5.187, 6.539], [0.447, 2.175, 8.205], [0.943, 2.064, 6.636], [4.836, 10.209, 7.233], [2.894, 0.272, 15.314], [8.706, 2.878, 11.752], [2.471, 2.936, 17.815], [0.668, 9.414, 18.4], [0.633, 6.47, 23.494], [0.628, 8.911, 23.556], [9.383, 2.523, 23.133], [2.379, 6.519, 21.535], [4.128, 6.468, 23.492], [2.38, 1.271, 21.551], [2.379, 7.765, 23.124], [4.1, 4.293, 18.07], [9.733, 0.461, 17.662], [9.379, 9.244, 21.742], [3.415, 4.6, 15.89], [5.882, 2.523, 23.133], [4.095, 7.912, 19.66], [5.89, 1.587, 19.359], [2.336, 5.436, 18.05], [2.336, 6.816, 19.475], [5.876, 6.523, 21.535], [2.536, 9.933, 13.955], [0.632, 5.106, 22.017], [2.38, 3.989, 21.736], [7.631, 8.912, 23.557], [0.63, 3.668, 23.552], [5.844, 8.277, 17.919], [9.38, 7.767, 23.126], [7.708, 0.13, 19.764], [0.565, 3.488, 16.062], [5.806, 5.486, 17.878], [4.243, 0.172, 19.844], [2.34, 0.195, 18.163], [9.407, 6.799, 19.427], [4.13, 10.358, 22.033], [0.495, 0.172, 19.949], [9.383, 6.519, 21.538], [0.687, 4.184, 18.108], [7.631, 10.359, 22.036], [5.882, 3.994, 21.738], [7.631, 1.226, 23.51], [2.381, 2.521, 23.134], [0.63, 10.358, 22.034], [9.384, 3.989, 21.734], [7.634, 5.106, 22.015], [0.634, 1.224, 23.51], [4.128, 8.91, 23.554], [9.364, 1.626, 19.421], [4.131, 1.224, 23.509], [4.228, 2.75, 19.542], [4.144, 5.393, 19.854], [8.059, 4.758, 16.038], [0.635, 2.7, 19.558], [5.881, 9.248, 21.746], [7.634, 3.668, 23.548], [5.881, 1.275, 21.551], [5.879, 7.766, 23.124], [9.4, 8.398, 17.964], [10.057, 1.775, 16.084], [7.717, 5.393, 19.681], [4.13, 5.105, 22.017], [2.379, 9.244, 21.743], [7.576, 2.686, 19.517], [9.381, 1.27, 21.552], [0.6, 7.951, 19.816], [7.628, 6.471, 23.488], [2.272, 8.222, 17.957], [2.455, 1.652, 19.463], [0.562, 5.389, 19.9], [5.96, 0.317, 17.723], [4.13, 3.666, 23.55], [7.527, 4.228, 17.894], [4.038, 9.378, 18.184], [5.836, 6.795, 19.416], [5.859, 2.974, 17.532], [3.96, 1.528, 15.321], [2.491, 2.841, 15.813], [3.653, 9.591, 16.154], [9.744, 5.688, 17.735], [5.848, 1.56, 16.106], [8.11, 9.643, 11.755], [7.844, 1.626, 15.348], [8.087, 1.493, 12.494], [9.564, 6.02, 13.54], [3.958, 8.502, 14.502], [0.694, 9.943, 13.18], [1.053, 2.302, 11.504], [7.604, 7.915, 19.68], [7.557, 9.296, 18.215], [3.499, 6.677, 14.068], [9.47, 6.051, 15.533], [8.335, 7.761, 15.402]]}, "structure_after_r2SCAN": {"cell_angstrom": [10.5, 10.5, 29.0], "elements": "O Si O Si O O Si Si O Si O Si O O O O Si O O O O Si Si O O O Si O O O O O Si O O O O Si O O O O Si O O Si Si Si O O O Si O O Si O O O O O O Si Si O O O O O Si Si Si Si O Hf O O Hf O O O Hf Hf O O O Hf O Hf O Hf O O Hf O O O O Hf O O O O O Hf Hf O O Hf Hf O O Hf Hf O Hf O O Hf O O O O O O O O Hf O Hf O Hf O O O O O O Hf O O O Hf Hf Hf O O Mg O O Mg Mg O O O Mg Mg Mg O Zr O Zr O", "tags": "001110000111110001010111100110010101011101101011111100110110000000000011112222222112121111212222121111112121222222222121111222211122121211112111111111111111111111", "positions_angstrom": [[10.264, 2.8, 5.72], [2.263, 7.018, 7.265], [9.642, 3.251, 17.608], [7.455, 8.35, 14.304], [5.387, 3.255, 10.518], [3.798, 2.827, 8.51], [10.419, 5.594, 7.76], [8.931, 3.667, 6.229], [3.517, 6.931, 6.262], [6.133, 4.485, 11.208], [4.282, 0.891, 10.314], [4.006, 2.478, 10.095], [7.741, 7.698, 12.813], [5.966, 8.321, 14.735], [2.628, 7.058, 8.845], [5.298, 7.05, 8.085], [6.586, 6.3, 8.678], [7.809, 9.959, 13.933], [7.691, 7.498, 8.743], [9.175, 6.76, 10.918], [1.378, 5.684, 7.081], [8.539, 0.89, 13.982], [2.743, 5.817, 14.829], [9.102, 2.442, 10.184], [0.655, 0.394, 11.287], [4.754, 1.205, 6.568], [3.985, 2.627, 6.905], [6.422, 9.902, 11.085], [10.139, 0.759, 14.233], [5.816, 10.239, 8.539], [1.142, 0.468, 6.35], [1.781, 1.368, 15.567], [9.658, 3.0, 8.79], [1.398, 6.462, 15.378], [2.437, 2.69, 6.357], [5.185, 5.1, 12.402], [10.167, 6.987, 8.537], [9.308, 7.274, 12.458], [1.6, 8.491, 10.807], [4.191, 8.792, 10.224], [7.506, 3.908, 5.443], [2.667, 4.836, 13.451], [5.228, 10.084, 10.087], [3.308, 9.922, 7.66], [10.159, 3.181, 12.427], [5.055, 7.336, 6.498], [0.587, 9.655, 10.258], [9.093, 7.601, 9.548], [6.396, 5.697, 10.162], [7.551, 3.935, 11.806], [9.484, 9.143, 10.025], [3.74, 5.778, 12.609], [1.452, 8.335, 6.756], [1.031, 9.946, 8.757], [2.965, 7.764, 10.257], [2.761, 2.959, 10.944], [5.306, 8.948, 6.274], [3.267, 6.546, 11.296], [10.018, 8.725, 12.603], [5.923, 6.235, 5.633], [10.247, 4.506, 8.942], [1.723, 9.815, 7.335], [6.281, 4.722, 6.204], [6.855, 5.044, 7.693], [4.933, 3.802, 6.276], [8.547, 2.899, 7.612], [9.44, 5.187, 6.539], [0.447, 2.175, 8.205], [0.943, 2.064, 6.636], [4.836, 10.209, 7.233], [3.174, 0.597, 15.094], [8.768, 2.856, 11.758], [2.762, 3.264, 17.606], [1.003, 9.744, 18.184], [0.96, 6.857, 23.287], [0.955, 9.299, 23.349], [9.709, 2.911, 22.926], [2.706, 6.906, 21.328], [4.455, 6.856, 23.286], [2.707, 1.659, 21.344], [2.706, 8.152, 22.918], [4.419, 4.63, 17.881], [10.072, 0.782, 17.455], [9.706, 9.631, 21.536], [3.728, 4.934, 15.788], [6.209, 2.911, 22.926], [4.433, 8.282, 19.445], [6.192, 1.943, 19.159], [2.642, 5.761, 17.892], [2.678, 7.183, 19.264], [6.203, 6.91, 21.328], [2.76, 10.166, 13.802], [0.959, 5.493, 21.81], [2.707, 4.377, 21.529], [7.958, 9.299, 23.351], [0.957, 4.055, 23.345], [6.195, 8.609, 17.714], [9.706, 8.155, 22.919], [8.032, 0.494, 19.561], [0.815, 3.848, 15.853], [6.15, 5.799, 17.697], [4.562, 0.537, 19.645], [2.676, 0.535, 17.947], [9.722, 7.153, 19.224], [4.457, 10.745, 21.827], [0.836, 0.523, 19.734], [9.71, 6.907, 21.332], [1.001, 4.506, 17.949], [7.958, 10.747, 21.829], [6.208, 4.381, 21.531], [7.958, 1.613, 23.304], [2.707, 2.908, 22.927], [0.957, 10.745, 21.827], [9.711, 4.377, 21.527], [7.96, 5.493, 21.808], [0.96, 1.612, 23.303], [4.455, 9.297, 23.347], [9.695, 1.947, 19.223], [4.458, 1.611, 23.302], [4.525, 3.109, 19.361], [4.472, 5.768, 19.651], [8.355, 4.8, 15.836], [0.958, 3.051, 19.393], [6.208, 9.635, 21.539], [7.96, 4.056, 23.341], [6.208, 1.663, 21.344], [6.206, 8.153, 22.918], [9.728, 8.723, 17.764], [10.322, 2.092, 15.882], [8.019, 5.76, 19.536], [4.457, 5.493, 21.81], [2.706, 9.632, 21.536], [7.894, 3.036, 19.33], [9.708, 1.658, 21.346], [0.934, 8.307, 19.6], [7.955, 6.858, 23.282], [2.613, 8.561, 17.728], [2.769, 1.989, 19.251], [0.869, 5.756, 19.69], [6.24, 0.642, 17.537], [4.456, 4.054, 23.343], [7.858, 4.534, 17.753], [4.393, 9.738, 17.974], [6.172, 7.142, 19.206], [6.156, 3.283, 17.373], [4.236, 1.857, 15.083], [2.774, 3.174, 15.576], [3.985, 9.952, 15.946], [9.919, 5.92, 17.588], [6.101, 1.904, 15.924], [8.133, 9.73, 11.757], [8.095, 1.802, 15.251], [8.223, 1.423, 12.462], [9.835, 6.104, 13.397], [4.189, 8.735, 14.362], [0.877, 10.042, 13.11], [1.084, 2.345, 11.43], [7.934, 8.278, 19.497], [7.891, 9.639, 18.027], [3.665, 6.901, 13.897], [9.761, 6.096, 15.375], [8.571, 7.769, 15.342]]}, "run_times": ["melt and quench of 2 cells with the learned potential PET-MAD, 64 runs (162 atoms): 2,016 to 4,498 s each on 4 vCPUs (AMD EPYC, Intel Xeon).", "r²SCAN relaxation, 128 runs (162 atoms): 100 to 1,011 s each on 16 vCPUs (AMD EPYC, Intel Xeon).", "HSE06 single point, 4 runs (162 atoms): 415 to 846 s each on 16 vCPUs (AMD EPYC, Intel Xeon)."]}